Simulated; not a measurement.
{"formula": "La3CuSnSe7", "space_group": "P6_3", "property": "point defect", "of": {"defect": "Mg on Cu's site"}, "method": {"name": "r²SCAN+rVV10 supercell at one k-point, searched from several starting structures in PBEsol, corrected for its size, and set against HSE06's band edges", "program": "VASP 6.6.1, with our DFT code for the band edges and the permittivity, and pydefect 0.10.1 for the correction"}, "notes": ["Charges from +1 to −1 were calculated, in a supercell of 48 atoms whose images lie 10.7 Å apart. There, at one mean-value k-point, away from Γ, VASP relaxed nine defect structures with PBEsol, and then, with r²SCAN+rVV10, the best at each charge that the defect held. A relaxation stops, often at its first step in the second functional, once it is predicted to gain under 4 meV more in the first or 8 meV in the second, and that gain is counted. One that runs out of steps may have up to 50 meV left. The size correction (after Kumagai and Oba) uses a static permittivity of 15.6 to 19.4 by axis.", "Only the nearest neighbours are listed, so longer bonds may be left out.", "The remaining notes are on the crystal's structure and ground state.", "r²SCAN+rVV10 puts Cu's and Ag's filled d levels too high, so such a compound's gap is typically 0.6 to 1.1 eV too narrow, and can close."], "caution": "Some of these results are doubtful; see the notes after them.", "structure": {"cell": {"a": 10.719, "c": 6.313}, "sites": [["La", "6c", 0.1372, 0.3561, 0], ["Cu", "2a", 0, 0, 0.4624], ["Sn", "2b", "1/3", "2/3", 0.5805], ["Se", "2b", "1/3", "2/3", 0.1865], ["Se", "6c", 0.0858, 0.5702, 0.7452], ["Se", "6c", 0.099, 0.2532, 0.475]], "relaxed_in": "r²SCAN+rVV10", "starting_structure": "a calculated one from the Materials Project"}, "values": {"host_band_gap_eV": 2.18, "stable_charges": [1, 0], "transition_levels": [{"charges": "+1/0", "above_valence_band_eV": 2.15, "below_conduction_band_eV": 0.03, "kind": "shallow donor"}], "formation_energy_with_fermi_level_at_valence_band_top_eV": {"+1": -0.6, "0": 1.55}, "formation_energy_with_fermi_level_in_mid_gap_eV": 0.49, "growth_for_these_energies": {"favours_the_defect": "most", "chemical_potentials_from_elements_at_0_K_eV": {"Mg": -2.35, "Cu": -0.32}, "in_equilibrium_with": ["solid La₂SnSe₅ (structure by analogy)", "solid La₂Se₃ (structure by analogy)", "solid MgSe from the Materials Project", "solid SnSe from the Materials Project"]}}, "ground_state": {"method": "r²SCAN+rVV10", "program": "our DFT code", "energy_above_hull_meV_per_atom": 0, "magnetic_order": "none"}, "notes_on_the_results": {"notes": ["Aligned by the mean electrostatic potential, HSE06's valence-band top lies 0.35 eV below r²SCAN+rVV10's, and its conduction-band bottom 0.24 eV above r²SCAN+rVV10's, whose gap is 1.59 eV with the supercell's settings. These values leave out spin–orbit coupling, which narrows the ground state's gap by 0.08 eV. Unless it is said below, a deep level stays put while those edges move, so its depth changes by that edge's shift.", "The level (+1/0) is shallow: no deeper state of its electron was found by a search that began in PBEsol, and a hydrogen-like model with a calculated band mass of 0.7 free-electron masses binds it by roughly 0.034 eV.", "At a charge of +1, it has 6 Se at 2.61 to 3.13 Å and 1 Cu at 2.62 Å, where Cu had 3 Se at 2.37 Å, and lies 1.1 Å off the site.", "At a charge of −1 the extra electrons spread widely from each of the search's usual starting structures that settled in PBEsol, whose conduction band lies too low. So three distorted starting structures were relaxed again at a k-point where that band lies 0.25 eV higher. None gave a settled structure with those electrons localised in the gap. A DX centre isn't ruled out.", "These further numbers aren't settled. A state at a charge of −1 isn't counted, since a carrier is too loosely held for this method to be trusted on its energy. If it is counted, then by r²SCAN+rVV10's own states, at +1 and −1, (+1/−1) lies 0.09 eV below the conduction-band bottom. A carrier in a wide orbital is counted from its band edge there, and moves with it from r²SCAN to HSE06. The energy of so spread an electron depends on the cell. At its one k-point, the perfect crystal's lowest empty level lies 0.12 eV above the conduction-band bottom.", "With the Fermi level less than 0.60 eV above the valence-band top its energy is below zero, so it would form until it had pushed the Fermi level back."], "on_the_method": {"known_error": "Twenty donors' levels were 0.15 eV from measured ones on average, but the seven deeper than 0.1 eV were 0.4 off and the worst 1.4; formation energies were 0.5 eV off for Schottky and Frenkel pairs, nearly all in halides, and a like calculation of neutral oxygen vacancies was 0.8 eV off."}}, "run_times": {"this_property": ["Our DFT code, r²SCAN single point, 2 runs (24 atoms): 25 s (36 k-points) and 38 s (96 k-points) on 4 vCPUs (Intel Xeon 6975P-C).", "Our DFT code, r²SCAN single point with band energies, 3 runs (24 atoms): from 46 s (45 k-points, bands at 4 k-points) to 82 s (36 k-points, bands at 38 k-points) on 4 vCPUs (AMD EPYC), summing to 3.1 min.", "Our DFT code, HSE06 single point with band energies (24 atoms, 36 k-points, bands at 3 k-points): 8.8 min on 32 vCPUs (AMD EPYC).", "Our DFT code, r²SCAN DFPT Γ-point phonons, permittivity and Born charges with their ground state (24 atoms, 45 k-points, further k-points of its own for the field's response): 54 min on 4 vCPUs (AMD EPYC 7R43).", "pydefect, finite-size charge corrections, 9 runs: 2 to 3 s each on 4 vCPUs (AMD EPYC), summing to 25 s.", "Its runs, timed or not, include those on the perfect crystal, and any on an element, but not those behind its hull of competing phases."]}}